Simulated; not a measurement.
{"formula": "CsZnUSe3", "space_group": "Cmcm", "property": "altermagnetism and spin splitting", "method": {"name": "r²SCAN+rVV10", "program": "dft", "known_error": "Its classing of a given order agreed with a second analysis for all 137 antiferromagnets in our tests, so it is as sure as the calculated order and structure."}, "notes": ["These values belong to the calculated collinear order, which may well not be the real one, and another order would have others.", "The values leave out spin–orbit coupling.", "The remaining notes are on the crystal's structure and ground state.", "A partly filled 5f shell has several states in r²SCAN, and a calculation can end in one that is up to 0.1 eV per atom above the lowest, with another gap and another ranking of the magnetic orders.", "The moments on uranium are the spins alone, without the orbital moment, which opposes the spin and is usually as large or larger. The real moments on uranium, and their order, may be quite different, or they may vanish.", "r²SCAN puts the filled 5f levels of uranium too high and the empty ones too low, so the real gap may be much wider than r²SCAN's.", "The ground state's band edges weren't searched for again with spin–orbit coupling, so its gap with that may be too wide. The ground state's two gaps alone don't show whether spin–orbit coupling has inverted the bands.", "With spin–orbit coupling a gap in r²SCAN+rVV10 is usually too narrow, unless the bands are inverted, so it needn't be nearer the real one than the gap without.", "r²SCAN+rVV10 can choose the wrong magnetic order, or give one to a crystal that really has none."], "values": {"is_altermagnet": false, "largest_spin_moment_within_a_sphere_μB": 2.68}, "structure": {"cell": {"a": 4.23, "b": 15.724, "c": 11.259}, "sites": [["Cs", "4c", 0, 0.26, 0.25], ["Zn", "4c", 0, 0.5409, 0.25], ["U", "4a", 0, 0, 0], ["Se", "4c", 0, 0.9465, 0.25], ["Se", "8f", 0, 0.3779, 0.5663]], "relaxed_in": "r²SCAN+rVV10", "starting_structure": "a calculated one from the Alexandria database"}, "ground_state": {"method": "r²SCAN+rVV10", "program": "dft", "energy_above_hull_meV_per_atom": 9, "magnetic_order": "antiferromagnetic"}, "notes_on_the_results": {"notes": ["In the calculated order, spins are parallel out to 4.23 Å, and opposed in all of the U–U pairs at 5.63 Å and in all at 7.04 Å. The real crystal's pattern can be another.", "It isn't an altermagnet, since a translation takes one spin's atoms to the other's, which makes the two spins' bands the same at every k-point. Of the orders that were searched, the best altermagnet lies 15 meV per U higher. That compares the best order of each sort on the structure and k-points of the search's rougher runs, and so leaves out what each gains by relaxing. The two oppose about the same shares of the near pairs of spins, so a list of orders by those shares may show them as one."]}}